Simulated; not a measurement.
{"formula": "Mg3Ir2P2", "space_group": "Cmcm", "property": "optical response and colour of a metal", "method": {"name": "r²SCAN", "program": "dft", "known_error": "In our tests on 21 metals, its reflectance near 633 nm missed the measured one by 4 percentage points in the median, but by 19 to 28 in copper, TiN and AuAl₂, and in an earlier test by 38 in VN."}, "notes": ["The spectrum is that of independent particles, without local fields or spin–orbit coupling. The free electrons' damping isn't calculated, but taken as 0.1 eV. The transitions between bands are smeared by 0.1 eV, and their lifetimes, which would smooth peaks and dips, are left out.", "A reflectance is a flat surface's at normal incidence, and the colour is that of its mirror reflection in daylight. They and ε are means over polarisations. The film is free-standing and has that mean ε, and the sunlight is AM1.5G. The sphere is far smaller than the wavelength, and a value for a range is a mean over photon energy.", "The lowest plasmon is taken as the first energy at which ε₁ rises through zero with an ε₂ under 2, or under 5 if that zero is sharp. The strongest peak of energy loss can lie far higher. Over 8 eV ε₁ often grazes zero, so the plasmon can be many eV wide, and another zero could have counted. Its energy hasn't been tested against measurement."], "values": {"unscreened_plasma_energy_of_free_electrons_eV": 2.43, "least_unscreened_plasma_energy_over_polarisations_eV": 1.7, "polarisation_of_plasmon_and_onset": "along a", "lowest_plasmon_eV": 19.35, "interband_onset_eV": null, "reflectance_percent": {"450 nm": 41, "550 nm": 39, "633 nm": 46, "650 nm": 47}, "permittivity_at_633_nm": {"ε1": 0.8, "ε2": 13}, "interband_ε2": {"0.5 eV": 51, "0.75 eV": 33, "1 eV": 26, "1.25 eV": 25, "1.5 eV": 20, "2 eV": 12, "3 eV": 9.6, "5 eV": 8.1}, "colour_CIELAB": {"L*": 70, "a*": 5, "b*": 0, "C*": 5}, "sunlight_absorbed_by_an_opaque_piece_percent": 50, "daylight_through_a_10_nm_film_percent": 37, "width_of_hyperbolic_range_eV": 0.0, "absorption_of_a_small_sphere_in_water_um2_per_um3": {"400 to 700 nm": 17, "700 to 1350 nm": 6.0}, "mean_interband_ε2_from_800_to_2500_nm": 29}, "structure": {"cell": {"a": 3.647, "b": 9.515, "c": 13.144}, "sites": [["Mg", "4c", 0, 0.0167, 0.25], ["Mg", "8f", 0, 0.2974, 0.6058], ["Ir", "4a", 0, 0, 0], ["Ir", "4c", 0, 0.3046, 0.25], ["P", "8f", 0, 0.4154, 0.0964]], "relaxed_in": "r²SCAN", "starting_structure": "a calculated one from the Open Quantum Materials Database"}, "ground_state": {"method": "r²SCAN", "program": "dft", "energy_above_hull_meV_per_atom": 42, "magnetic_order": "none"}, "notes_on_the_results": {"notes": ["The free electrons' plasma energy is 2.43 eV (3.1 along a, 1.7 along b and 2.3 along c). The plasmon is given for light polarised along a, where the crystal conducts best. That polarisation's ε₁ first rises through zero at 2.16 eV, but with an ε₂ of 8.8 that is too damped to count as a plasmon. The lowest zero that is sharp, or has little loss, is the plasmon at 19.35 eV.", "For light polarised along a, the ε₂ of the transitions between bands is already over 1 at 0.3 eV, the lowest energy that is looked at, so no onset is given. A clear window, in which it stays under 1 just above the plasmon, is looked for only where the plasmon lies under 5 eV.", "At 633 nm, by axis, ε is −3.7 + 11i along a, 3.4 + 9.6i along b and 2.7 + 17i along c. Depending on the polarisation, it reflects 52% along a, 36% along b and 49% along c, a contrast of 16 points.", "The absorption of a small sphere of it in water has no strong, clear peak between 0.5 and 5 eV, but rises to 47 μm² per μm³ by 5 eV. The sphere's plasmon needs ε₁ near −3.5 and a small ε₂.", "From 4.87 eV to 6.99 eV, ε₁ is negative for one polarisation and positive for another, and that is the widest of several such stretches. But to count as hyperbolic it has to be larger in size than ε₂ in both, and no such range is 0.05 eV wide. Within that stretch it comes nearest at 6.58 eV, where ε is 1.7 + 7.8i along a, 1.5 + 7.3i along b and −1.7 + 7.7i along c."]}, "run_times": {"this_property": ["r²SCAN single point with independent-particle optics (14 atoms, 288 k-points, 144-point k-mesh for the optics, 164 bands, k·p interpolation between the k-points): 2.4 min on 4 vCPUs (AMD EPYC)."]}}